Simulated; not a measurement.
{"formula": "WMoSeS3", "space_group": "P-6m2", "property": "second-order optical susceptibility", "method": {"name": "r²SCAN perturbation theory to third order, for the electrons at low frequency with the ions held, on the structure from r²SCAN+rVV10", "program": "The DFT code, with our own scripts for the figures over directions", "known_error": "In our tests on CdTe, ZnGeP₂, GaAs and ZnO, whose gaps in r²SCAN are under 1.5 eV, the largest entries were 1.2, 1.2, 1.35 and 3.2 times those measured with infrared light (ZnO's by Zu et al., arXiv:2304.14532), and a smaller entry was far rougher."}, "notes": ["The response has local fields but no excitons, and keeps r²SCAN's own gap, which is about 1.1 eV on its k-mesh, though a mesh can miss the band edges.", "d is half of χ⁽²⁾, in Voigt's notation with x along a and z along c. Symmetry, and Kleinman's at low frequency, gives the entries that aren't listed, and all change sign in the inverted crystal.", "A powder's d is Kurtz and Perry's root mean square over orientations, which ignores phase matching. The largest d is a size, without its sign.", "A direction in square brackets is a lattice vector's.", "The values leave out spin–orbit coupling."], "caution": "The crystal's structure or ground state is in some doubt; see the notes after the results.", "structure": {"cell": {"a": 3.201, "c": 25.282}, "sites": [["W", "2g", 0, 0, 0.2455], ["Mo", "1c", "1/3", "2/3", 0], ["Mo", "1d", "1/3", "2/3", 0.5], ["Se", "2g", 0, 0, 0.433], ["S", "2g", 0, 0, 0.0612], ["S", "2h", "1/3", "2/3", 0.1841], ["S", "2h", "1/3", "2/3", 0.3069]], "relaxed_in": "r²SCAN+rVV10", "starting_structure": "a calculated one from the Alexandria database"}, "values": {"powder_d_pm_per_V": 9.55, "largest_d_with_pump_and_harmonic_polarised_alike_pm_per_V": 13.8, "light_polarised_for_that_d": "along [1 −1 0]", "d_pm_per_V": {"d22": -13.8}, "refractive_indices_for_light_polarised": {"across c": 3.792, "along c": 2.412}, "miller_ratio_pm_per_V": 0.008}, "ground_state": {"method": "r²SCAN+rVV10", "program": "dft", "energy_above_hull_meV_per_atom": 10, "magnetic_order": "none"}, "notes_on_the_results": {"notes": ["Miller's ratio is the powder's d over the cube of the mean linear susceptibility. The run bounds its own numerical error at 0.06 pm/V in an entry of d.", "The remaining notes are on the crystal's structure and ground state.", "The crystal's relaxation began in space group P3m1 with 12 atoms in the primitive cell, and ended within 0.03 Å of the higher symmetry of space group P-6m2.", "At its size, the gap in r²SCAN+rVV10 is typically 20 to 40% too narrow, by our tests, and can be under half the real one."]}, "run_times": {"this_property": ["r²SCAN DFPT Raman tensors and χ⁽²⁾ with their ground state (12 atoms, 49 k-points, 338-point k-mesh for the density and further k-points of its own for the field's response): 2.5 min on 16 vCPUs (Intel Xeon)."]}}